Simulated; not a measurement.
{"formula": "InS", "space_group": "Pnnm", "property": "point defect", "of": {"defect": "S vacancy"}, "method": {"name": "r²SCAN supercell at one k-point, searched from several starting structures in PBEsol, corrected for its size, and set against HSE06's band edges", "program": "VASP 6.6.1, with our DFT code for the band edges and the permittivity, and pydefect 0.10.1 for the correction", "known_error": "Seven anion vacancies' levels were 0.6 eV from measured ones on average; formation energies were 0.5 eV off for Schottky and Frenkel pairs, nearly all in halides, and a like calculation of neutral oxygen vacancies was 0.8 eV off."}, "notes": ["Charges from +2 to −2 were calculated, in a supercell of 48 atoms whose images lie 10.2 Å apart. There, at one mean-value k-point, away from Γ, VASP relaxed 15 defect structures with PBEsol, and then, with r²SCAN, the best at each charge that the defect held. A relaxation stops, often at its first step in the second functional, once it is predicted to gain under 4 meV more in the first or 8 meV in the second, and that gain is counted. One that runs out of steps may have up to 50 meV left. The size correction (after Kumagai and Oba) uses a static permittivity of 12.7 to 15.5 by axis.", "The remaining notes are on the crystal's structure and ground state.", "The gap in r²SCAN is typically 20 to 30% too narrow, by our tests."], "caution": "Some of these results are doubtful; see the notes after them.", "values": {"host_band_gap_eV": 2.2, "stable_charges": [2, 0, -1, -2], "transition_levels": [{"charges": "+2/0", "above_valence_band_eV": 1.15, "below_conduction_band_eV": 1.05}, {"charges": "0/-1", "above_valence_band_eV": 1.71, "below_conduction_band_eV": 0.49}, {"charges": "-1/-2", "above_valence_band_eV": 1.92, "below_conduction_band_eV": 0.28}], "formation_energy_with_fermi_level_at_valence_band_top_eV": {"+2": -1.1, "+1": 0.41, "0": 1.19, "-1": 2.89, "-2": 4.81}, "formation_energy_with_fermi_level_in_mid_gap_eV": 1.09, "growth_for_these_energies": {"favours_the_defect": "most", "chemical_potentials_from_elements_at_0_K_eV": {"S": -1.4}, "in_equilibrium_with": ["elemental In"]}, "opposite_growth": {"chemical_potentials_from_elements_at_0_K_eV": {"S": -1.03}, "in_equilibrium_with": ["solid In₂S₃ from the Materials Project"], "adds_to_formation_energy_eV": 0.38}, "unpaired_electrons": {"+2": 0, "0": 0, "-1": 1, "-2": 0}, "capture_of_a_carrier": {"charge_before": 1, "captures": "electron", "zero_phonon_line_eV": 1.42, "relaxation_energy_eV": 0.82, "mean_phonon_energy_meV": 12, "huang_rhys_factor": 69.0, "classical_barrier_to_nonradiative_capture_eV": 0.11, "emission_peak_if_radiative_eV": 0.6, "emission_width_at_300_K_eV": 0.49}}, "structure": {"cell": {"a": 4.703, "b": 10.658, "c": 3.964}, "sites": [["In", "4g", 0.124, 0.1194, 0], ["S", "4g", 0.0417, 0.6552, 0]], "relaxed_in": "r²SCAN", "starting_structure": "a measured one from the Crystallography Open Database"}, "ground_state": {"method": "r²SCAN", "program": "our DFT code", "energy_above_hull_meV_per_atom": 0, "magnetic_order": "none"}, "notes_on_the_results": {"notes": ["Aligned by the mean electrostatic potential, HSE06's valence-band top lies 0.28 eV below r²SCAN's, and its conduction-band bottom 0.13 eV above r²SCAN's, whose gap is 1.79 eV with the supercell's settings. Unless it is said below, a deep level stays put while those edges move, so its depth changes by that edge's shift.", "The level (+2/0) takes more than one electron at once (negative U), and there the charge +1 lies 0.37 eV higher.", "At a charge of 0, its 3 nearest In (at first 2.53 to 2.56 Å away) move by 0.2 to 0.5 Å inwards. At a charge of −1, with one unpaired electron and 56% of the atoms' spin on four In, its 3 nearest In (at first 2.53 to 2.56 Å away) move by 0.2 to 0.6 Å inwards. At a charge of +2, its 3 nearest In (at first 2.53 to 2.56 Å away) move about 0.7 Å outwards. At a charge of −2, its 3 nearest In (at first 2.53 to 2.56 Å away) move by 0.2 to 0.7 Å inwards.", "At a charge of +1 the defect can capture an electron from the conduction-band bottom, which frees 1.42 eV. The atoms then move, by 12.6 amu^½ Å in mass-weighted distance, and give 0.82 eV to phonons, so the emission peaks at 0.60 eV. Of that relaxation, 0.09 eV is the correction for the cell's size, mostly for the ions' polarisation beyond it. The motion and its forces are only those within the cell. By the forces that set off that motion, the phonons' mean energy is 12 meV, and so the Huang–Rhys factor is 69. That makes the band 0.23 eV wide at half its height in the cold, and 0.49 eV at 300 K. The two states' parabolas cross 0.11 eV up, which is the classical barrier to capture without light. Any error in HSE06's gap passes into these energies. This capture is at the level (+1/0), 0.78 eV above the valence-band top and 1.42 eV below the conduction-band bottom. That isn't among the levels above, since the state at a charge of +1 misses being stable by 0.37 eV where it comes nearest. In that state, with one unpaired electron and 49% of the atoms' spin on two In, its 3 nearest In (at first 2.53 to 2.56 Å away) move by up to 0.6 Å outwards and 0.3 Å inwards. Stiff modes rule the phonons' mean energy, so the Huang–Rhys factor is a lower bound. In our tests in GaN, this method's emission peaks were 0.15 to 0.9 eV too low.", "That near the conduction-band bottom, and at so high a charge, (−1/−2) may not lie in the gap at all, given the error of the correction for the cell's size.", "With the Fermi level less than 0.55 eV above the valence-band top its energy is below zero, so it would form until it had pushed the Fermi level back.", "The charge −1 is stable by only 0.10 eV, which is within this method's error, so it may not be stable at all.", "Another form of this crystal is 5 meV per atom lower, so this one may be unstable to a distortion that this supercell can't hold.", "The remaining notes are on the crystal's structure and ground state.", "Its volume ends 7% larger than in the measured structure from which it began, which is beyond the usual error."]}, "run_times": {"this_property": ["Our DFT code, r²SCAN single point (8 atoms, 48 k-points): 4 s on 4 vCPUs (AMD EPYC).", "Our DFT code, HSE06 single point with band energies (8 atoms, 64 k-points, bands at 6 k-points): 62 s on 16 vCPUs (AMD EPYC).", "Our DFT code, r²SCAN single point with band energies (8 atoms, 96 k-points, bands at 4 k-points): 6 s on 4 vCPUs (AMD EPYC).", "Our DFT code, r²SCAN DFPT Γ-point phonons, permittivity and Born charges with their ground state (8 atoms, 80 k-points, further k-points of its own for the field's response): 22 s on 16 vCPUs (AMD EPYC).", "pydefect, finite-size charge corrections, 17 runs: 2 to 3 s each on 4 vCPUs, summing to 37 s.", "Its runs, timed or not, include those on the perfect crystal, and any on an element, but not those behind its hull of competing phases."]}}